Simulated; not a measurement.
{"material": "amorphous SiO₂/largely crystalline HfO₂ with an oxide layer of 75% Zr and 25% Nb", "family": "dipole layers between amorphous silica and largely crystalline hafnia", "design": {"dopant": "Nb", "codopant": "Zr", "share": 75}, "added_cations_1e14_per_cm2": {"Nb": 1.81, "Zr": 5.44}, "method": "Learned potentials made this structure. NEP89 quenched the two films, and PET-MAD relaxed them, and then, with every mass set to 25 u, melted the middle of the stack at 5000 K, held it at 3200 K for 4.5 ps, cooled it to 1400 K in 9 ps and then to 100 K, and relaxed it. r²SCAN at 500 eV (PAW, Γ point, dipole correction) then relaxed it for up to 12 steps, towards 0.12 eV/Å. Atoms tagged 0 stayed where the potentials put them, and those tagged 2 moved as one body. The undoped stacks' and crystalline oxides' values were calculated beforehand in the DFT code, with the same PAW files. A threshold shift is the vacuum step of a blank, which is the same stack with a layer of HfO₂, less this stack's.", "check_against_measurements": "This method missed its check: for six elements, differences between mean shifts were 0.32 V off, where 0.25 was allowed and predicting no change gives 0.44. That supports a large change's direction, and not its size. The other quantities are unchecked. No measured shift was compared for Nb. No measured shift was compared for Zr.", "limits": "There is no silicon channel, gate metal or fixed charge, and the layer was put at the interface by hand. The potentials have no explicit long-range electrostatics. PET-MAD's energies favour large dipoles more than r²SCAN's do, so it probably exaggerates differences between layers. The slab's free faces can set its gap. The melt's height is fixed by an assumed volume for each oxide, which the added thickness mostly repeats.", "note": "This is one small glass. Its step scatters from glass to glass by 0.6 to 1.2 V, depending on the layer, so only the mean of many is a prediction. A state's shares are as the DFT code divides it among the atoms, and another division would give other shares.", "zero_of_the_shifts": "The blank only adds HfO₂ to HfO₂, which should shift nothing, yet its vacuum step lies 0.26 ± 0.05 V from that of the stack with no layer, for an unknown cause. So the zero of these shifts is unsure by about that much, and those from the blank were mostly more negative than the measured ones. This layer's mean shift is negative from the blank and positive from the stack with no layer, so the calculation doesn't show which way it moves a threshold.", "threshold_shift_of_all_cells_V": {"mean": -0.087, "standard_error": 0.065, "cells": 128, "mean_from_the_stack_with_no_layer": 0.178}, "r2SCAN": {"vacuum_step_hafnia_less_silica_eV": -1.034, "slab_gap_eV": 3.537, "highest_filled_state_shares": {"Si": 0.0, "O": 0.95, "Hf": 0.05, "Zr": 0.0, "Nb": 0.0}, "lowest_empty_state_shares": {"Si": 0.0, "O": 0.32, "Hf": 0.06, "Zr": 0.06, "Nb": 0.56}, "threshold_shift_V": -0.883, "largest_force_left_eV_per_angstrom": 0.098, "dopants": {"Nb": {"effective_coordination_number": 3.92, "oxygen_bond_angstrom": 1.879, "share_of_its_oxygens_on_Si": 0.0, "share_of_its_oxygens_on_Hf": 0.62}, "Zr": {"effective_coordination_number": 5.3, "oxygen_bond_angstrom": 2.086, "share_of_its_oxygens_on_Si": 0.25, "share_of_its_oxygens_on_Hf": 0.64}}, "Si_O_Si_bridges": 43, "oxygens_on_one_Si": 10, "O_O_bonds": 0}, "structure_from_the_learned_potentials": {"cell_angstrom": [10.5, 10.5, 29.0], "elements": "Si Si O O Si O Si O O O O O Si O O O Si O O O O Si O O Si O O O O O Si O O O O O O Si O O Si O O O Si O O O O O O Si O Si O O O Si O Si Si O Si Si Si Si Si O Si O Si O O O O Hf O Hf O O Hf O O Hf Hf Hf O Hf Hf O Hf O O O O O O O O Hf Hf O O O Hf Hf O Hf O O O O O Hf O O Hf Hf O O O Hf O O O O O Hf O O O Hf Hf O O O O Hf Hf Hf O O O O O Zr O O O Zr O O Zr O O Zr O O O O Zr Zr O Nb O Nb O O O", "tags": "1110110010101001010011110011100110001110111001110010000001111010000001102221222211111211211112222121222122122211211222111121112111222122112121211111111111111111111111111", "positions_angstrom": [[9.852, 7.863, 11.383], [10.388, 5.13, 11.803], [9.587, 7.764, 9.773], [8.092, 8.083, 7.577], [0.102, 2.369, 8.825], [8.015, 9.916, 10.818], [3.524, 4.917, 7.602], [3.116, 3.634, 6.658], [2.288, 9.864, 10.366], [4.098, 6.416, 5.111], [3.545, 4.697, 13.463], [0.769, 2.7, 5.681], [1.71, 9.634, 11.871], [2.774, 8.664, 6.08], [2.64, 6.227, 7.243], [7.686, 1.556, 9.452], [5.498, 5.743, 5.743], [0.562, 3.367, 10.044], [1.29, 6.825, 5.155], [4.812, 10.078, 5.674], [4.49, 8.31, 9.719], [2.153, 3.812, 10.298], [1.558, 4.827, 11.53], [4.595, 0.367, 10.584], [6.309, 0.128, 5.869], [5.06, 5.32, 7.249], [5.932, 8.481, 11.803], [4.187, 6.471, 11.576], [2.991, 4.601, 9.138], [6.863, 2.955, 7.312], [2.055, 2.389, 6.638], [5.272, 2.296, 9.164], [2.532, 8.447, 12.538], [10.346, 6.828, 7.496], [1.585, 2.335, 8.196], [8.13, 5.674, 8.59], [1.661, 0.449, 12.849], [8.736, 0.798, 10.389], [5.573, 2.503, 11.977], [6.619, 6.899, 5.687], [1.616, 0.88, 14.409], [10.083, 0.959, 9.443], [6.524, 6.467, 10.347], [3.594, 10.123, 8.11], [2.75, 7.057, 5.85], [9.252, 5.527, 10.739], [7.313, 3.974, 10.764], [4.939, 1.376, 14.348], [6.418, 1.572, 5.109], [9.166, 7.465, 5.255], [0.144, 9.237, 11.65], [3.431, 10.082, 6.503], [10.021, 4.987, 5.744], [7.791, 7.989, 5.969], [2.642, 0.963, 6.139], [6.151, 4.342, 5.135], [6.517, 0.387, 7.454], [5.263, 7.386, 10.836], [8.468, 7.858, 12.217], [3.763, 9.772, 9.689], [4.7, 1.997, 10.671], [9.66, 3.036, 7.665], [7.705, 5.37, 10.132], [9.029, 7.041, 8.416], [10.364, 6.546, 5.885], [6.956, 3.012, 5.679], [6.589, 1.735, 8.339], [8.534, 3.008, 5.282], [9.867, 3.431, 6.09], [5.218, 0.009, 16.482], [7.388, 9.076, 12.085], [7.341, 9.453, 5.416], [6.03, 7.383, 23.884], [8.422, 9.132, 21.877], [3.222, 0.382, 23.832], [3.246, 2.064, 19.726], [5.701, 2.132, 22.073], [9.839, 0.379, 22.362], [6.029, 0.383, 23.885], [3.173, 9.133, 21.875], [9.047, 1.828, 15.991], [8.751, 6.897, 15.007], [9.53, 6.504, 17.861], [8.441, 2.244, 19.635], [5.85, 0.608, 18.382], [7.174, 9.132, 23.462], [0.729, 8.23, 16.56], [8.709, 5.632, 19.508], [4.588, 7.382, 22.358], [1.512, 5.789, 19.237], [3.351, 9.17, 19.599], [2.686, 0.271, 18.214], [3.191, 2.69, 10.845], [5.701, 5.632, 22.072], [3.172, 2.133, 21.875], [0.78, 0.379, 23.888], [3.172, 5.636, 21.876], [2.486, 6.936, 14.737], [8.47, 3.883, 23.836], [3.378, 5.704, 19.708], [1.925, 5.629, 23.463], [6.029, 3.883, 23.886], [0.45, 9.131, 22.075], [1.342, 9.158, 19.647], [7.175, 5.632, 23.463], [1.925, 2.13, 23.463], [4.928, 5.577, 18.286], [7.174, 2.131, 23.463], [0.78, 3.88, 23.891], [3.22, 3.882, 23.831], [5.268, 9.026, 18.62], [4.195, 7.408, 20.3], [8.422, 2.133, 21.878], [2.718, 8.313, 16.026], [9.613, 1.686, 17.934], [3.222, 7.383, 23.834], [9.838, 7.38, 22.363], [4.589, 3.883, 22.358], [1.372, 2.141, 19.444], [7.21, 7.065, 19.538], [7.004, 1.8, 16.877], [0.694, 7.498, 18.572], [0.45, 5.63, 22.076], [4.374, 2.228, 17.988], [0.301, 6.71, 12.202], [9.783, 7.394, 20.25], [0.449, 2.13, 22.078], [7.9, 3.084, 12.472], [4.044, 3.868, 20.185], [6.705, 5.514, 16.496], [0.782, 7.38, 23.887], [1.926, 9.129, 23.462], [9.838, 3.88, 22.364], [6.808, 4.504, 13.766], [8.471, 7.382, 23.837], [8.471, 0.381, 23.835], [9.775, 0.544, 20.293], [0.574, 0.426, 18.787], [4.589, 0.384, 22.36], [6.622, 0.436, 14.971], [5.7, 9.133, 22.072], [2.838, 7.757, 18.055], [8.422, 5.634, 21.878], [9.026, 3.894, 15.792], [9.518, 3.865, 20.275], [8.243, 8.812, 19.729], [7.466, 0.12, 19.377], [7.174, 9.847, 13.459], [9.607, 4.202, 12.864], [5.965, 3.735, 17.703], [4.741, 7.731, 16.214], [8.963, 1.642, 11.726], [2.632, 6.43, 12.815], [2.478, 2.216, 14.762], [4.883, 3.423, 15.889], [3.82, 1.478, 16.089], [4.423, 0.414, 20.178], [9.654, 9.213, 18.278], [0.166, 1.118, 15.07], [7.803, 4.153, 18.484], [4.895, 3.462, 13.842], [9.141, 8.414, 16.368], [7.322, 8.157, 17.204], [7.946, 5.244, 15.185], [7.743, 1.986, 14.279], [5.702, 7.378, 17.705], [8.465, 10.258, 15.859], [2.502, 10.262, 15.315], [6.413, 2.387, 19.355]]}, "structure_after_r2SCAN": {"cell_angstrom": [10.5, 10.5, 29.0], "elements": "Si Si O O Si O Si O O O O O Si O O O Si O O O O Si O O Si O O O O O Si O O O O O O Si O O Si O O O Si O O O O O O Si O Si O O O Si O Si Si O Si Si Si Si Si O Si O Si O O O O Hf O Hf O O Hf O O Hf Hf Hf O Hf Hf O Hf O O O O O O O O Hf Hf O O O Hf Hf O Hf O O O O O Hf O O Hf Hf O O O Hf O O O O O Hf O O O Hf Hf O O O O Hf Hf Hf O O O O O Zr O O O Zr O O Zr O O Zr O O O O Zr Zr O Nb O Nb O O O", "tags": "1110110010101001010011110011100110001110111001110010000001111010000001102221222211111211211112222121222122122211211222111121112111222122112121211111111111111111111111111", "positions_angstrom": [[9.88, 7.824, 11.373], [10.411, 5.083, 11.772], [9.614, 7.745, 9.764], [8.092, 8.083, 7.577], [0.098, 2.349, 8.814], [8.01, 9.843, 10.716], [3.524, 4.917, 7.602], [3.116, 3.634, 6.658], [2.346, 9.716, 10.37], [4.098, 6.416, 5.111], [3.623, 4.667, 13.373], [0.769, 2.7, 5.681], [1.754, 9.571, 11.876], [2.774, 8.664, 6.08], [2.64, 6.227, 7.243], [7.695, 1.533, 9.439], [5.498, 5.743, 5.743], [0.555, 3.337, 10.043], [1.29, 6.825, 5.155], [4.812, 10.078, 5.674], [4.592, 8.293, 9.637], [2.164, 3.77, 10.278], [1.578, 4.782, 11.51], [4.609, 0.333, 10.567], [6.309, 0.128, 5.869], [5.06, 5.32, 7.249], [5.943, 8.402, 11.787], [4.122, 6.472, 11.465], [2.991, 4.586, 9.132], [6.863, 2.955, 7.312], [2.055, 2.389, 6.638], [5.268, 2.279, 9.149], [2.536, 8.414, 12.646], [10.346, 6.828, 7.496], [1.585, 2.335, 8.196], [8.13, 5.674, 8.59], [1.725, 0.441, 12.77], [8.749, 0.73, 10.331], [5.604, 2.474, 11.929], [6.619, 6.899, 5.687], [1.691, 0.84, 14.339], [10.09, 0.915, 9.382], [6.521, 6.378, 10.362], [3.594, 10.123, 8.11], [2.75, 7.057, 5.85], [9.268, 5.508, 10.731], [7.386, 3.894, 10.695], [5.0, 1.366, 14.289], [6.418, 1.572, 5.109], [9.166, 7.465, 5.255], [0.183, 9.189, 11.652], [3.431, 10.082, 6.503], [10.021, 4.987, 5.744], [7.791, 7.989, 5.969], [2.642, 0.963, 6.139], [6.151, 4.342, 5.135], [6.517, 0.387, 7.454], [5.272, 7.338, 10.787], [8.486, 7.828, 12.188], [3.807, 9.724, 9.666], [4.705, 1.962, 10.653], [9.66, 3.036, 7.665], [7.726, 5.322, 10.118], [9.029, 7.041, 8.416], [10.364, 6.546, 5.885], [6.956, 3.012, 5.679], [6.589, 1.735, 8.339], [8.534, 3.008, 5.282], [9.867, 3.431, 6.09], [5.281, -0.055, 16.382], [7.398, 9.028, 12.007], [7.341, 9.453, 5.416], [6.149, 7.302, 23.758], [8.541, 9.051, 21.751], [3.341, 0.301, 23.705], [3.345, 1.988, 19.618], [5.82, 2.052, 21.947], [9.958, 0.298, 22.236], [6.148, 0.302, 23.758], [3.292, 9.053, 21.748], [9.122, 1.778, 15.893], [8.89, 6.831, 14.889], [9.677, 6.401, 17.72], [8.558, 2.173, 19.522], [5.956, 0.533, 18.274], [7.293, 9.051, 23.335], [0.836, 8.23, 16.433], [8.846, 5.548, 19.362], [4.707, 7.302, 22.231], [1.629, 5.74, 19.121], [3.461, 9.089, 19.467], [2.795, 0.213, 18.06], [3.194, 2.642, 10.813], [5.82, 5.551, 21.946], [3.291, 2.053, 21.749], [0.899, 0.298, 23.761], [3.291, 5.555, 21.749], [2.532, 6.778, 14.74], [8.589, 3.803, 23.71], [3.486, 5.629, 19.59], [2.045, 5.549, 23.336], [6.148, 3.803, 23.76], [0.569, 9.05, 21.948], [1.456, 9.097, 19.514], [7.294, 5.551, 23.336], [2.044, 2.049, 23.336], [5.038, 5.518, 18.169], [7.293, 2.051, 23.336], [0.899, 3.8, 23.764], [3.34, 3.802, 23.704], [5.386, 8.947, 18.492], [4.3, 7.334, 20.17], [8.541, 2.053, 21.752], [2.829, 8.253, 15.902], [9.708, 1.609, 17.818], [3.341, 7.302, 23.707], [9.957, 7.299, 22.236], [4.708, 3.803, 22.232], [1.471, 2.034, 19.35], [7.347, 6.995, 19.378], [7.086, 1.732, 16.768], [0.808, 7.432, 18.429], [0.569, 5.55, 21.949], [4.485, 2.157, 17.901], [0.326, 6.663, 12.179], [9.905, 7.318, 20.116], [0.568, 2.05, 21.951], [7.952, 3.008, 12.408], [4.162, 3.791, 20.05], [6.843, 5.447, 16.4], [0.901, 7.299, 23.761], [2.046, 9.048, 23.335], [9.957, 3.799, 22.237], [6.889, 4.456, 13.697], [8.59, 7.302, 23.711], [8.59, 0.3, 23.709], [9.884, 0.444, 20.162], [0.678, 0.35, 18.646], [4.708, 0.303, 22.233], [6.673, 0.396, 14.889], [5.819, 9.052, 21.945], [2.938, 7.704, 17.91], [8.541, 5.554, 21.751], [9.142, 3.825, 15.7], [9.651, 3.784, 20.148], [8.361, 8.744, 19.621], [7.582, 0.036, 19.232], [7.196, 9.867, 13.334], [9.639, 4.143, 12.826], [6.043, 3.675, 17.632], [4.862, 7.67, 16.066], [8.999, 1.545, 11.68], [2.643, 6.369, 12.795], [2.519, 2.183, 14.73], [4.948, 3.399, 15.834], [3.872, 1.417, 16.024], [4.526, 0.332, 20.052], [9.74, 9.125, 18.148], [0.233, 1.028, 14.994], [7.902, 4.08, 18.392], [4.978, 3.445, 13.804], [9.253, 8.38, 16.216], [7.435, 8.066, 17.023], [8.076, 5.184, 15.084], [7.797, 1.949, 14.205], [5.829, 7.303, 17.553], [8.522, 10.203, 15.729], [2.594, 10.217, 15.207], [6.53, 2.305, 19.255]]}, "run_times": ["melt and quench of 2 cells with the learned potential PET-MAD, 64 runs (169 atoms): 2,537 to 5,374 s each on 4 vCPUs (AMD EPYC, Intel Xeon).", "r²SCAN relaxation, 128 runs (169 atoms): 93 to 1,081 s each on 16 vCPUs (AMD EPYC, Intel Xeon).", "HSE06 single point, 4 runs (169 atoms): 486 to 819 s each on 16 vCPUs (AMD EPYC, Intel Xeon)."]}